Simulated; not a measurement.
{"formula": "Ta2Mo", "space_group": "P4/mmm", "property": "optical response and colour of a metal", "method": {"name": "r²SCAN", "program": "dft", "known_error": "In our tests on 21 metals, its reflectance near 633 nm missed the measured one by 4 percentage points in the median, but by 19 to 28 in copper, TiN and AuAl₂, and in an earlier test by 38 in VN."}, "notes": ["The spectrum is that of independent particles, without local fields or spin–orbit coupling. The free electrons' damping isn't calculated, but taken as 0.1 eV. The transitions between bands are smeared by 0.1 eV, and their lifetimes, which would smooth peaks and dips, are left out.", "A reflectance is a flat surface's at normal incidence, and the colour is that of its mirror reflection in daylight. They and ε are means over polarisations. The film is free-standing and has that mean ε, and the sunlight is AM1.5G. The sphere is far smaller than the wavelength, and a value for a range is a mean over photon energy. The dip is the lowest clear local minimum from 390 to 750 nm, and its place is only rough.", "The lowest plasmon is taken as the first energy at which ε₁ rises through zero with an ε₂ under 2, or under 5 if that zero is sharp. The strongest peak of energy loss can lie far higher. Over 8 eV ε₁ often grazes zero, so the plasmon can be many eV wide, and another zero could have counted. Its energy hasn't been tested against measurement."], "caution": "The crystal's structure or ground state is in some doubt; see the notes after the results.", "structure": {"cell": {"a": 3.229, "c": 9.851}, "sites": [["Ta", "1a", 0, 0, 0], ["Ta", "1d", 0.5, 0.5, 0.5], ["Ta", "2g", 0, 0, 0.3226], ["Mo", "2h", 0.5, 0.5, 0.1652]], "relaxed_in": "r²SCAN", "starting_structure": "a calculated one from the Alexandria database"}, "values": {"unscreened_plasma_energy_of_free_electrons_eV": 6.77, "least_unscreened_plasma_energy_over_polarisations_eV": 5.07, "polarisation_of_plasmon_and_onset": "across c", "lowest_plasmon_eV": 14.63, "interband_onset_eV": null, "reflectance_percent": {"450 nm": 50, "550 nm": 50, "633 nm": 56, "650 nm": 56}, "permittivity_at_633_nm": {"ε1": -2.8, "ε2": 19}, "dip_in_reflectance": {"wavelength_nm": 520, "reflectance_percent": 49}, "interband_ε2": {"0.5 eV": 72, "0.75 eV": 57, "1 eV": 35, "1.25 eV": 21, "1.5 eV": 19, "2 eV": 18, "3 eV": 19, "5 eV": 17}, "plasmonic_quality_−ε1/ε2_at_633_nm": 0.15, "colour_CIELAB": {"L*": 77, "a*": 4, "b*": 2, "C*": 4}, "sunlight_absorbed_by_an_opaque_piece_percent": 35, "daylight_through_a_10_nm_film_percent": 25, "width_of_hyperbolic_range_eV": 0.0, "absorption_of_a_small_sphere_in_water_um2_per_um3": {"400 to 700 nm": 13, "700 to 1350 nm": 4.7}, "mean_interband_ε2_from_800_to_2500_nm": 38}, "ground_state": {"method": "r²SCAN", "program": "dft", "energy_above_hull_meV_per_atom": 19, "magnetic_order": "none"}, "notes_on_the_results": {"notes": ["The free electrons' plasma energy is 6.77 eV (7.5 across c and 5.1 along c). The plasmon is given for light polarised across c, where the crystal conducts best. That polarisation's ε₁ first rises through zero at 2.23 eV, but with an ε₂ of 16 that is too damped to count as a plasmon. The lowest zero that is sharp, or has little loss, is the plasmon at 14.63 eV.", "For light polarised across c, the ε₂ of the transitions between bands is already over 1 at 0.3 eV, the lowest energy that is looked at, so no onset is given. A clear window, in which it stays under 1 just above the plasmon, is looked for only where the plasmon lies under 5 eV.", "The absorption of a small sphere of it in water has no strong, clear peak between 0.5 and 5 eV, but rises to 31 μm² per μm³ by 5 eV. The sphere's plasmon needs ε₁ near −3.5 and a small ε₂.", "From 4.33 eV to 4.49 eV, ε₁ is negative for one polarisation and positive for another. But to count as hyperbolic it has to be larger in size than ε₂ in both, and no such range is 0.05 eV wide. Within that stretch it comes nearest at 4.39 eV, where ε is −0.66 + 18i across c and 0.63 + 19i along c.", "The remaining notes are on the crystal's structure and ground state.", "The crystal lies 19 meV per atom above another structure of this formula, one from Alexandria in space group I4/mmm."]}, "run_times": {"this_property": ["r²SCAN single point with independent-particle optics (6 atoms, 588 k-points, 147-point k-mesh for the optics, 103 bands, k·p interpolation between the k-points): 60 s on 4 vCPUs (Intel Xeon)."]}}